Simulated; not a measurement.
{"formula": "Mg2PdAgAu4", "space_group": "P4/mmm", "property": "plasma frequency and Fermi velocity", "method": {"name": "r²SCAN", "program": "The DFT code and BoltzTraP2 26.3.1", "known_error": "In our tests on 28 metals, its plasma frequencies missed the measured ones by 13% in the median and were mostly too high, most of all in the magnets Fe and FeSn, at 1.7 and 2.6 times the measured."}, "notes": ["BoltzTraP2 interpolated the bands from 160 irreducible k-points. The sums over the Fermi surface are at 300 K, without spin–orbit coupling. The plasma frequency is Drude's, unscreened. All electrons are taken to have one mean free path λ, which isn't calculated. Correlations that make electrons heavier are left out."], "caution": "The crystal's structure or ground state is in some doubt; see the notes after the results.", "structure": {"cell": {"a": 4.077, "c": 8.127}, "sites": [["Mg", "1a", 0, 0, 0], ["Mg", "1d", 0.5, 0.5, 0.5], ["Pd", "1b", 0, 0, 0.5], ["Ag", "1c", 0.5, 0.5, 0], ["Au", "4i", 0, 0.5, 0.2525]], "relaxed_in": "r²SCAN", "starting_structure": "a calculated one from the Open Quantum Materials Database"}, "values": {"plasma_frequency_eV": 7.06, "rms_fermi_velocity_1e5_m_per_s": 10.5, "resistivity_times_mean_free_path_1e-16_ohm_m2": 10.8, "lowest_plasma_frequency_eV": 6.99, "highest_plasma_frequency_eV": 7.09, "resistivity_times_mean_free_path_along_best_axis_1e-16_ohm_m2": 10.6, "resistivity_times_mean_free_path_along_worst_axis_1e-16_ohm_m2": 11.3}, "ground_state": {"method": "r²SCAN", "program": "dft", "energy_above_hull_meV_per_atom": 26, "magnetic_order": "none"}, "notes_on_the_results": {"notes": ["The plasma frequency is 7.09 eV in the ab plane and 6.99 along c, with a root mean square of 7.06. On their own k-mesh, these sums have 0.29 states per eV and atom at the Fermi level.", "The resistivity times λ is 10.6 × 10⁻¹⁶ Ω m² in the ab plane and 11.3 along c, with a harmonic mean of 10.8.", "The remaining notes are on the crystal's structure and ground state.", "The crystal's relaxation moved far from the starting structure."]}, "run_times": {"this_property": ["r²SCAN single point with band energies, 2 runs (8 atoms, 384 k-points): 17 s (bands at 65 k-points) and 19 s (bands at 160 k-points) on 4 vCPUs (AMD EPYC).", "r²SCAN single point with band energies (8 atoms, 384 k-points, bands at 320 k-points): 15 s on 16 vCPUs (AMD EPYC).", "BoltzTraP2, band interpolation and Boltzmann transport, 2 runs (8 atoms, 6 bands): 12 s (160 irreducible k-points) and 13 s (65 irreducible k-points) on 4 vCPUs (AMD EPYC).", "Together these used 8.1 vCPU-minutes."]}}